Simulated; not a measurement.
{"material": "amorphous Si₆₃Al₂₂La₁₅ oxynitride with 24% N", "family": "silicate glasses and oxynitrides", "design": {"base": "Si", "second": "Al", "second_percent": 22, "third": "La", "third_percent": 15, "fourth": null, "fourth_percent": 0, "nitrogen": 24}, "nominal_atomic_percent": {"Al": 8.4, "La": 5.72, "N": 14.84, "O": 47.0, "Si": 24.04}, "method": "One cell of this glass, which learned potentials quenched from the melt and DFT then relaxed. One cell's values scatter about the glass's. Springs kept the hot anions from pairing. So fast a quench leaves more disorder than a real glass has, and the composition may really crystallise or unmix. VASP then calculated the cells in r²SCAN+rVV10 at one k-point, without spin. A cell counts as relaxed if no force is over 0.15 eV/Å. A learned potential proposes how the ions follow a strain or a field, and directions in which it slides are pinned. That can leave one cell's modulus a fifth too high. The moduli are Voigt's averages, an upper bound. Neighbours are counted within 1.32 times the cation's usual distance to its three nearest anions, and their means are over the cations. The mean bond length averages each kind of bond's median. The formation energy is from the elements' crystals and molecules, whose runs had their own cutoff and k-meshes, with no correction. The electrons' responses are plain r²SCAN's. The spectrum is of independent electrons on a finer mesh, with the empty bands raised by HSE06's shift. Tauc's line is fitted where α is 30,000 to 200,000 per cm, and no gap is given where it ends well below the cells' lowest transitions. The index is at 633 nm, from ε∞ in a finite field, with that spectrum's dispersion.", "check_against_measurements": {"summary": "Against measurements on dense films and bulk glasses of oxides and oxynitrides, this method's mean error, and its root-mean-square error in a change, were: density 1% low and 5% (45 cases); Young's modulus 18% low and 21% (29 cases); index 1% high and 3% (34 cases); dielectric constant κ 3% low and 37% (76 cases); Tauc gap 13% low and 23% (31 cases, and 1 with no value). Over amorphous materials of all sorts, they were 1% high and 2% for 50 bond lengths, and 1% high and 13% for 53 coordination numbers. No formation energy or thermal conductivity was compared.", "properties": {"density": {"bar": "met", "least_change_taken_as_resolved": "12%"}, "Young's modulus": {"bar": "missed, with an error in a change of 21% (23% among films), against a bar of 11% and 64% for predicting no change", "least_change_taken_as_resolved": "26%"}, "refractive index": {"bar": "missed, with an error in a change of 4.1% among films, against a bar of 3.5% and 19% for predicting no change", "least_change_taken_as_resolved": "7%"}, "dielectric constant κ": {"bar": "missed, with an error in a change of 37% (45% among films), against a bar of 15% and 90% for predicting no change", "least_change_taken_as_resolved": "45%"}, "Tauc gap": {"bar": "missed, with an error in a change of 23%, against a bar of 9% and 39% for predicting no change", "least_change_taken_as_resolved": "26%"}, "mean bond length": {"bar": "missed, with an error in a change of 2.7% among films, against a bar of 2% and 22% for predicting no change", "least_change_taken_as_resolved": "4%"}, "mean coordination number": {"bar": "missed, with an error in a change of 13% (15% among films), against a bar of 10% and 69% for predicting no change", "least_change_taken_as_resolved": "17%"}}}, "atoms_in_the_cell": {"Al": 8, "La": 6, "N": 14, "O": 46, "Si": 23}, "density_g_per_cm3": 3.485, "youngs_modulus_gpa": 115.829, "mean_coordination": 4.676, "mean_bond_length_angstrom": 1.947, "formation_energy_ev_per_atom": -2.688, "static_dielectric_constant": 9.106, "refractive_index": 1.76, "tauc_gap_ev": 5.11, "bulk_modulus_gpa": 76.272, "shear_modulus_gpa": 46.447, "electronic_dielectric_constant": 3.043, "hse06_gap_between_levels_at_gamma_ev": 4.392, "failures": [], "structure_from_the_learned_potential": {"cubic_cell_side_angstrom": 10.778, "positions_angstrom": {"Al": [[1.847, 7.13, 0.626], [6.059, 6.942, 7.979], [4.303, 6.802, 5.7], [0.458, 3.523, 1.173], [5.963, 9.207, 6.451], [5.838, 10.262, 0.909], [6.067, 4.338, 0.361], [8.107, 2.579, 5.586]], "La": [[3.647, 4.424, 2.526], [0.867, 7.525, 5.109], [1.123, 1.124, 3.509], [7.944, 2.488, 2.262], [4.126, 0.209, 8.737], [8.026, 9.321, 9.306]], "N": [[5.698, 0.424, 2.534], [3.218, 8.086, 4.783], [4.782, 6.294, 3.896], [9.995, 5.605, 9.076], [7.416, 4.47, 9.791], [10.39, 8.328, 9.514], [2.007, 4.594, 8.965], [1.56, 9.767, 5.924], [4.333, 10.045, 6.658], [6.257, 4.683, 2.164], [8.389, 0.18, 3.176], [0.068, 2.996, 10.094], [8.525, 6.597, 0.557], [1.689, 9.006, 0.57]], "O": [[2.936, 0.38, 1.852], [7.692, 6.962, 8.814], [5.844, 7.418, 6.272], [0.253, 9.913, 3.238], [2.2, 3.607, 0.773], [4.01, 8.821, 2.279], [1.057, 1.286, 7.348], [6.812, 7.364, 2.623], [8.515, 1.586, 10.45], [7.729, 3.645, 6.894], [7.472, 5.742, 4.525], [2.701, 6.945, 9.868], [6.259, 2.559, 0.533], [3.359, 0.016, 4.24], [8.731, 3.572, 4.172], [9.615, 1.737, 5.931], [10.552, 0.064, 10.278], [1.648, 9.99, 8.724], [0.885, 3.776, 3.003], [9.555, 4.21, 1.358], [6.378, 0.299, 10.124], [6.349, 9.74, 4.772], [3.662, 2.313, 3.323], [4.355, 4.491, 10.692], [0.488, 6.069, 0.97], [5.812, 5.172, 7.859], [5.868, 8.676, 8.474], [10.369, 5.199, 5.143], [10.095, 10.121, 7.288], [4.296, 9.904, 0.108], [3.609, 6.432, 7.307], [1.16, 6.818, 7.657], [9.39, 8.907, 4.834], [9.556, 6.102, 3.045], [10.638, 3.649, 7.489], [10.538, 1.794, 1.496], [3.418, 2.241, 9.509], [2.716, 6.738, 2.191], [9.701, 7.608, 6.959], [7.036, 8.982, 0.699], [7.723, 9.503, 6.919], [6.392, 2.396, 8.631], [1.08, 2.926, 5.339], [9.154, 8.545, 2.183], [2.112, 5.398, 4.699], [6.895, 1.665, 4.69]], "Si": [[3.1, 9.664, 1.172], [6.837, 0.19, 3.905], [6.932, 1.828, 10.052], [10.177, 1.594, 10.652], [10.486, 7.11, 8.393], [3.734, 7.529, 3.242], [7.857, 7.849, 1.525], [3.02, 3.668, 10.097], [6.843, 3.986, 8.197], [8.96, 5.175, 4.257], [2.496, 6.18, 8.459], [8.411, 5.834, 9.765], [0.698, 9.483, 10.028], [0.288, 4.196, 8.953], [6.357, 5.946, 3.285], [0.927, 4.352, 4.53], [9.759, 5.811, 1.45], [3.213, 9.709, 5.489], [4.106, 0.811, 3.011], [9.174, 9.084, 6.423], [9.438, 9.681, 3.313], [0.93, 10.44, 7.289], [0.144, 2.38, 6.594]]}}, "structure_relaxed_by_dft": {"cubic_cell_side_angstrom": 10.777, "positions_angstrom": {"Al": [[1.86, 7.127, 0.622], [6.088, 6.96, 7.976], [4.298, 6.797, 5.703], [0.452, 3.509, 1.189], [5.962, 9.212, 6.449], [5.84, 10.253, 0.901], [6.067, 4.348, 0.367], [8.104, 2.58, 5.581]], "La": [[3.649, 4.42, 2.524], [0.868, 7.525, 5.101], [1.143, 1.122, 3.528], [7.947, 2.491, 2.259], [4.146, 0.203, 8.727], [8.048, 9.35, 9.291]], "N": [[5.7, 0.425, 2.524], [3.223, 8.093, 4.78], [4.786, 6.294, 3.9], [9.992, 5.601, 9.082], [7.416, 4.466, 9.792], [10.384, 8.325, 9.503], [2.006, 4.587, 8.978], [1.558, 9.774, 5.917], [4.326, 10.039, 6.662], [6.268, 4.686, 2.171], [8.383, 0.177, 3.169], [0.067, 2.995, 10.109], [8.52, 6.59, 0.568], [1.682, 9.001, 0.572]], "O": [[2.929, 0.381, 1.849], [7.706, 6.972, 8.821], [5.838, 7.424, 6.274], [0.257, 9.922, 3.229], [2.191, 3.614, 0.791], [4.008, 8.822, 2.278], [1.05, 1.283, 7.361], [6.805, 7.374, 2.619], [8.515, 1.573, 10.423], [7.716, 3.643, 6.89], [7.478, 5.761, 4.535], [2.703, 6.944, 9.861], [6.273, 2.571, 0.537], [3.361, 0.016, 4.236], [8.725, 3.581, 4.177], [9.613, 1.739, 5.929], [10.547, 0.057, 10.273], [1.65, 9.982, 8.723], [0.879, 3.747, 3.016], [9.561, 4.219, 1.382], [6.371, 0.306, 10.129], [6.33, 9.746, 4.77], [3.651, 2.313, 3.324], [4.353, 4.486, 10.7], [0.491, 6.087, 0.974], [5.815, 5.193, 7.868], [5.898, 8.703, 8.462], [10.378, 5.189, 5.152], [10.088, 10.115, 7.282], [4.294, 9.904, 0.105], [3.595, 6.406, 7.29], [1.153, 6.808, 7.65], [9.392, 8.899, 4.817], [9.575, 6.116, 3.066], [10.629, 3.65, 7.497], [10.512, 1.783, 1.506], [3.412, 2.221, 9.546], [2.722, 6.739, 2.185], [9.7, 7.601, 6.941], [7.038, 8.982, 0.679], [7.722, 9.512, 6.901], [6.377, 2.401, 8.63], [1.093, 2.93, 5.36], [9.156, 8.543, 2.174], [2.118, 5.401, 4.682], [6.894, 1.668, 4.683]], "Si": [[3.096, 9.662, 1.169], [6.833, 0.189, 3.896], [6.928, 1.833, 10.049], [10.174, 1.588, 10.653], [10.476, 7.102, 8.383], [3.739, 7.526, 3.242], [7.853, 7.849, 1.517], [3.012, 3.661, 10.11], [6.837, 3.993, 8.2], [8.963, 5.185, 4.269], [2.494, 6.168, 8.453], [8.413, 5.831, 9.773], [0.698, 9.471, 10.025], [0.287, 4.194, 8.965], [6.36, 5.955, 3.291], [0.935, 4.346, 4.533], [9.764, 5.825, 1.462], [3.211, 9.711, 5.487], [4.109, 0.812, 3.004], [9.169, 9.08, 6.405], [9.439, 9.682, 3.3], [0.927, 10.436, 7.288], [0.143, 2.381, 6.604]]}}, "run_times": ["melt and quench on the learned potential PET-MAD-S 1.6 (with VASP's single points, to correct its pressure), 6 runs (97 to 102 atoms): 5,302 to 5,959 s each on 4 vCPUs (AMD EPYC).", "r²SCAN+rVV10 relaxation in VASP, 6 runs (97 to 102 atoms): 241 to 548 s each on 16 vCPUs (AMD EPYC, Intel Xeon).", "r²SCAN response to a field in VASP, 4 runs (97 to 102 atoms): 1,457 to 2,868 s each on 16 vCPUs (AMD EPYC).", "r²SCAN+rVV10 force constants in VASP, 4 runs (97 to 102 atoms): 577 to 710 s each on 16 vCPUs (AMD EPYC).", "r²SCAN+rVV10 elastic constants in VASP, 6 runs (97 to 102 atoms): 723 to 1,202 s each on 16 vCPUs (AMD EPYC, Intel Xeon).", "HSE06 levels in VASP, 4 runs (97 to 102 atoms): 126 to 222 s each on 16 vCPUs (AMD EPYC, Intel Xeon).", "r²SCAN optical spectrum in VASP, 4 runs (97 to 102 atoms): 635 to 982 s each on 16 vCPUs (AMD EPYC)."]}